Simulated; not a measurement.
{"series": "Quadrupole couplings: pairs of H in oxygen vacancies in amorphous In–Ga oxide (In:Ga = 1:5)", "what_changes": "the site", "about": "These values are gathered from the members' own records, and the series may have further members that aren't given here. A pair of members is compared in the methods that have both. The methods disagree on it if two put it in opposite orders, each by more than any stated margin, and it's otherwise too close to tell if one is within that margin. Signs are counted likewise. A percentage is null where the mean size is within the margin. Agreement between methods doesn't show that they're right.", "quantities": [{"quantity": "the size of ⁷¹Ga's C_Q at the nearest metal to an H on metal at charge 0, in MHz", "methods_and_checks": ["Plane-wave PAW DFT in VASP 6.6.1, with the potentials In_d, Ga_d_GW, Zn, O and H, at 450 eV, in a periodic amorphous cell of about 72 metal atoms, made self-consistent at the one k-point (¼, ¼, ¼). Each run begins with a rough one in PBEsol, which in a charged cell gives a BRMIX warning, as it starts from neutral atoms. Every run is a single point at a structure that r²SCAN relaxed in our DFT code, in a cell that a learned potential had quenched. A defect's structure is a minimum from a search about one site. It needn't be the lowest there, nor its charge the stable one. The cell has one defect for about 100 O, and a uniform background cancels any charge. Its O are matched to the perfect film's by the least movement, which also names any vacant site, and a distance from the defect is from the nearest of that site and its H. r²SCAN and LAK are meta-GGAs, and HSE06 is a screened hybrid. A quadrupole coupling, as NMR sees it, is C_Q = eQV_zz/h, where V_zz is the largest principal value in size of the electric field gradient at the nucleus, with the atoms at rest and no spin. η is that tensor's asymmetry, from 0 to 1, and near 1 the sign of C_Q means little. Q is 2.85783 for ²H, −25.58 for ¹⁷O, 772 for ¹¹⁵In, 107 for ⁷¹Ga and 122 for ⁶⁷Zn, in mb (Pyykkö, Mol. Phys. 116, 1328, 2018), the last good to 8%. The cores are frozen, so their polarisation is left out. The atoms described are any H, any hydroxyl's O, the nearest metal to any H on metal and, where electrons are trapped, the nearby metal or pair of metals whose spheres gain most s electrons in r²SCAN. Beside an H, those must also match the metals that hold the electrons in our DFT code. If that leaves no O or no metal, the most changed one is added, which is that within 4 Å whose 1s level the defect moves most, up or down. In, Ga and Zn count as bonded to O within 2.65, 2.35 and 2.5 Å, and to H within 2.45, 2.2 and 2.25, and H to O within 1.3. Against PySCF's r²SCAN with all electrons in 11 small molecules, the gradients at In, Ga and Zn were on average 10 to 12% too small with the usual potentials, and 2 to 4% with semicore ones, which free the next s and p shells. With either they were about 4% too small at O, and 3% too large at H. In four cells of amorphous InGaZnO₄, semicore potentials raised In's by 10%, Ga's by 9% and Zn's by 4%. No value here is corrected for that. In five defects' cells with the usual potentials, a cutoff of 600 eV or four k-points moved an element's in r²SCAN by under 1% on average. No larger cell was tried, and no second code has repeated a film. Against seven measured couplings of Zn, Ga and O in crystalline oxides and hydroxides, r²SCAN's median miss was 20%, which misses our bar of 15%, LAK's 20% and HSE06's 18%. r²SCAN's were 20 to 26% too small at three Ga, 43% at the one Zn, and up to 17% too large at three O. With semicore potentials, which we tried afterwards, its median miss was 18%. We found none at In or H, or in a film."], "members": [{"member": "cell 1, site 81, Ga 23 (4 O and 1 H)", "r²SCAN": 13.6, "LAK": 13.6, "HSE06": 14.0}, {"member": "cell 1, site 81, Ga 60 (4 O and 1 H)", "r²SCAN": 26.2, "LAK": 26.3, "HSE06": 26.8}, {"member": "cell 2, site 98, Ga 62 (4 O and 1 H)", "r²SCAN": 34.2, "LAK": 34.3, "HSE06": 35.1}, {"member": "cell 2, site 98, Ga 66 (4 O and 1 H)", "r²SCAN": 28.9, "LAK": 29.3, "HSE06": 29.7}, {"member": "cell 3, site 95, Ga 22 (4 O and 1 H)", "note": "Its form leaves a lasting rearrangement of the film.", "r²SCAN": 26.3, "LAK": 26.4, "HSE06": 27.1}, {"member": "cell 3, site 95, Ga 30 (4 O and 1 H)", "note": "Its form leaves a lasting rearrangement of the film.", "r²SCAN": 17.7, "LAK": 17.7, "HSE06": 18.1}, {"r²SCAN": 15.8, "LAK": 15.9, "HSE06": 16.9}, {"r²SCAN": 19.4, "LAK": 19.3, "HSE06": 19.9}, {"member": "cell 5, site 147, Ga 43 (3 O and 1 H)", "r²SCAN": 30.7, "LAK": 30.6, "HSE06": 31.4}, {"member": "cell 5, site 147, Ga 62 (4 O and 1 H)", "r²SCAN": 14.7, "LAK": 14.9, "HSE06": 15.4}, {"member": "cell 6, site 101, Ga 24 (3 O and 2 H)", "r²SCAN": 31.4, "LAK": 31.5, "HSE06": 32.7}, {"member": "cell 6, site 101, Ga 34 (3 O and 1 H)", "r²SCAN": 27.5, "LAK": 27.1, "HSE06": 28.3}, {"member": "cell 7, site 94, Ga 16 (4 O and 1 H)", "r²SCAN": 10.5, "LAK": 10.6, "HSE06": 10.8}, {"member": "cell 7, site 94, Ga 40 (4 O and 1 H)", "r²SCAN": 15.2, "LAK": 15.3, "HSE06": 15.4}, {"member": "cell 8, site 99, Ga 41 (4 O and 1 H)", "r²SCAN": 17.4, "LAK": 17.5, "HSE06": 17.8}, {"member": "cell 8, site 99, Ga 58 (3 O and 1 H)", "r²SCAN": 24.5, "LAK": 24.3, "HSE06": 24.9}], "agreement": {"margin": 0.2, "all methods": {"on_each_member's_sign": {"agree": 16, "disagree": 0}, "on_each_pair's_order": {"agree": 117, "disagree": 0, "too_close_to_tell": 3}}, "LAK against r²SCAN": {"on_each_member's_sign": {"agree": 16, "disagree": 0}, "on_each_pair's_order": {"agree": 118, "disagree": 0, "too_close_to_tell": 2}, "mean_difference": 0.0375, "mean_absolute_difference_as_percent_of_the_mean_size": 0.6, "mean_absolute_difference_in_changes_between_members_as_percent_of_their_mean_size": 2.1}, "HSE06 against r²SCAN": {"on_each_member's_sign": {"agree": 16, "disagree": 0}, "on_each_pair's_order": {"agree": 118, "disagree": 0, "too_close_to_tell": 2}, "mean_difference": 0.644, "mean_absolute_difference_as_percent_of_the_mean_size": 2.9, "mean_absolute_difference_in_changes_between_members_as_percent_of_their_mean_size": 4.0}}}, {"quantity": "the size of ⁷¹Ga's C_Q at the nearest metal to an H on metal at charge +2, in MHz", "methods_and_checks": ["Plane-wave PAW DFT in VASP 6.6.1, with the potentials In_d, Ga_d_GW, Zn, O and H, at 450 eV, in a periodic amorphous cell of about 72 metal atoms, made self-consistent at the one k-point (¼, ¼, ¼). Each run begins with a rough one in PBEsol, which in a charged cell gives a BRMIX warning, as it starts from neutral atoms. Every run is a single point at a structure that r²SCAN relaxed in our DFT code, in a cell that a learned potential had quenched. A defect's structure is a minimum from a search about one site. It needn't be the lowest there, nor its charge the stable one. The cell has one defect for about 100 O, and a uniform background cancels any charge. Its O are matched to the perfect film's by the least movement, which also names any vacant site, and a distance from the defect is from the nearest of that site and its H. r²SCAN and LAK are meta-GGAs, and HSE06 is a screened hybrid. A quadrupole coupling, as NMR sees it, is C_Q = eQV_zz/h, where V_zz is the largest principal value in size of the electric field gradient at the nucleus, with the atoms at rest and no spin. η is that tensor's asymmetry, from 0 to 1, and near 1 the sign of C_Q means little. Q is 2.85783 for ²H, −25.58 for ¹⁷O, 772 for ¹¹⁵In, 107 for ⁷¹Ga and 122 for ⁶⁷Zn, in mb (Pyykkö, Mol. Phys. 116, 1328, 2018), the last good to 8%. The cores are frozen, so their polarisation is left out. The atoms described are any H, any hydroxyl's O, the nearest metal to any H on metal and, where electrons are trapped, the nearby metal or pair of metals whose spheres gain most s electrons in r²SCAN. Beside an H, those must also match the metals that hold the electrons in our DFT code. If that leaves no O or no metal, the most changed one is added, which is that within 4 Å whose 1s level the defect moves most, up or down. In, Ga and Zn count as bonded to O within 2.65, 2.35 and 2.5 Å, and to H within 2.45, 2.2 and 2.25, and H to O within 1.3. Against PySCF's r²SCAN with all electrons in 11 small molecules, the gradients at In, Ga and Zn were on average 10 to 12% too small with the usual potentials, and 2 to 4% with semicore ones, which free the next s and p shells. With either they were about 4% too small at O, and 3% too large at H. In four cells of amorphous InGaZnO₄, semicore potentials raised In's by 10%, Ga's by 9% and Zn's by 4%. No value here is corrected for that. In five defects' cells with the usual potentials, a cutoff of 600 eV or four k-points moved an element's in r²SCAN by under 1% on average. No larger cell was tried, and no second code has repeated a film. Against seven measured couplings of Zn, Ga and O in crystalline oxides and hydroxides, r²SCAN's median miss was 20%, which misses our bar of 15%, LAK's 20% and HSE06's 18%. r²SCAN's were 20 to 26% too small at three Ga, 43% at the one Zn, and up to 17% too large at three O. With semicore potentials, which we tried afterwards, its median miss was 18%. We found none at In or H, or in a film."], "members": [{"member": "cell 1, site 81, Ga 45 (3 O and 1 H)", "r²SCAN": 6.7, "LAK": 6.8, "HSE06": 7.2}, {"member": "cell 2, site 98, Ga 62 (4 O and 1 H)", "r²SCAN": 39.5, "LAK": 39.8, "HSE06": 40.6}, {"member": "cell 3, site 95, Ga 30 (4 O and 1 H)", "note": "Its form leaves a lasting rearrangement of the film.", "r²SCAN": 15.9, "LAK": 16.0, "HSE06": 16.2}, {"note": "Its form lies over another that a wider search found at its site.", "r²SCAN": 20.0, "LAK": 20.1, "HSE06": 21.1}, {"member": "cell 5, site 147, Ga 43 (3 O and 1 H)", "r²SCAN": 17.6, "LAK": 17.5, "HSE06": 17.9}, {"member": "cell 6, site 101, Ga 34 (3 O and 1 H)", "r²SCAN": 14.5, "LAK": 14.5, "HSE06": 14.7}, {"member": "cell 7, site 94, Ga 37 (4 O and 1 H)", "r²SCAN": 32.2, "LAK": 32.5, "HSE06": 33.2}, {"member": "cell 8, site 99, Ga 26 (4 O and 1 H)", "r²SCAN": 21.7, "LAK": 21.6, "HSE06": 22.8}]}, {"quantity": "the size of ²H's C_Q at an H on metal at charge 0, in MHz", "methods_and_checks": ["Plane-wave PAW DFT in VASP 6.6.1, with the potentials In_d, Ga_d_GW, Zn, O and H, at 450 eV, in a periodic amorphous cell of about 72 metal atoms, made self-consistent at the one k-point (¼, ¼, ¼). Each run begins with a rough one in PBEsol, which in a charged cell gives a BRMIX warning, as it starts from neutral atoms. Every run is a single point at a structure that r²SCAN relaxed in our DFT code, in a cell that a learned potential had quenched. A defect's structure is a minimum from a search about one site. It needn't be the lowest there, nor its charge the stable one. The cell has one defect for about 100 O, and a uniform background cancels any charge. Its O are matched to the perfect film's by the least movement, which also names any vacant site, and a distance from the defect is from the nearest of that site and its H. r²SCAN and LAK are meta-GGAs, and HSE06 is a screened hybrid. A quadrupole coupling, as NMR sees it, is C_Q = eQV_zz/h, where V_zz is the largest principal value in size of the electric field gradient at the nucleus, with the atoms at rest and no spin. η is that tensor's asymmetry, from 0 to 1, and near 1 the sign of C_Q means little. Q is 2.85783 for ²H, −25.58 for ¹⁷O, 772 for ¹¹⁵In, 107 for ⁷¹Ga and 122 for ⁶⁷Zn, in mb (Pyykkö, Mol. Phys. 116, 1328, 2018), the last good to 8%. The cores are frozen, so their polarisation is left out. The atoms described are any H, any hydroxyl's O, the nearest metal to any H on metal and, where electrons are trapped, the nearby metal or pair of metals whose spheres gain most s electrons in r²SCAN. Beside an H, those must also match the metals that hold the electrons in our DFT code. If that leaves no O or no metal, the most changed one is added, which is that within 4 Å whose 1s level the defect moves most, up or down. In, Ga and Zn count as bonded to O within 2.65, 2.35 and 2.5 Å, and to H within 2.45, 2.2 and 2.25, and H to O within 1.3. Against PySCF's r²SCAN with all electrons in 11 small molecules, the gradients at In, Ga and Zn were on average 10 to 12% too small with the usual potentials, and 2 to 4% with semicore ones, which free the next s and p shells. With either they were about 4% too small at O, and 3% too large at H. In four cells of amorphous InGaZnO₄, semicore potentials raised In's by 10%, Ga's by 9% and Zn's by 4%. No value here is corrected for that. In five defects' cells with the usual potentials, a cutoff of 600 eV or four k-points moved an element's in r²SCAN by under 1% on average. No larger cell was tried, and no second code has repeated a film. Against seven measured couplings of Zn, Ga and O in crystalline oxides and hydroxides, r²SCAN's median miss was 20%, which misses our bar of 15%, LAK's 20% and HSE06's 18%. r²SCAN's were 20 to 26% too small at three Ga, 43% at the one Zn, and up to 17% too large at three O. With semicore potentials, which we tried afterwards, its median miss was 18%. We found none at In or H, or in a film."], "members": [{"r²SCAN": 0.064, "LAK": 0.066, "HSE06": 0.065}, {"r²SCAN": 0.079, "LAK": 0.082, "HSE06": 0.082}, {"r²SCAN": 0.092, "LAK": 0.095, "HSE06": 0.095}, {"r²SCAN": 0.088, "LAK": 0.092, "HSE06": 0.088}, {"note": "Its form leaves a lasting rearrangement of the film.", "r²SCAN": 0.049, "LAK": 0.051, "HSE06": 0.051}, {"note": "Its form leaves a lasting rearrangement of the film.", "r²SCAN": 0.058, "LAK": 0.061, "HSE06": 0.059}, {"r²SCAN": 0.086, "LAK": 0.089, "HSE06": 0.089}, {"r²SCAN": 0.071, "LAK": 0.074, "HSE06": 0.072}, {"r²SCAN": 0.088, "LAK": 0.092, "HSE06": 0.088}, {"r²SCAN": 0.066, "LAK": 0.068, "HSE06": 0.07}, {"r²SCAN": 0.101, "LAK": 0.105, "HSE06": 0.102}, {"r²SCAN": 0.05, "LAK": 0.052, "HSE06": 0.052}, {"r²SCAN": 0.049, "LAK": 0.051, "HSE06": 0.05}, {"r²SCAN": 0.047, "LAK": 0.049, "HSE06": 0.049}, {"r²SCAN": 0.039, "LAK": 0.04, "HSE06": 0.04}, {"r²SCAN": 0.087, "LAK": 0.091, "HSE06": 0.088}], "agreement": {"margin": 0.002, "all methods": {"on_each_member's_sign": {"agree": 16, "disagree": 0}, "on_each_pair's_order": {"agree": 107, "disagree": 0, "too_close_to_tell": 13}}, "LAK against r²SCAN": {"on_each_member's_sign": {"agree": 16, "disagree": 0}, "on_each_pair's_order": {"agree": 108, "disagree": 0, "too_close_to_tell": 12}, "mean_difference": 0.00275, "mean_absolute_difference_as_percent_of_the_mean_size": 3.9, "mean_absolute_difference_in_changes_between_members_as_percent_of_their_mean_size": 4.6}, "HSE06 against r²SCAN": {"on_each_member's_sign": {"agree": 16, "disagree": 0}, "on_each_pair's_order": {"agree": 107, "disagree": 0, "too_close_to_tell": 13}, "mean_difference": 0.00162, "mean_absolute_difference_as_percent_of_the_mean_size": 2.3, "mean_absolute_difference_in_changes_between_members_as_percent_of_their_mean_size": 5.6}}}, {"quantity": "the size of ²H's C_Q at an H on metal at charge +2, in MHz", "methods_and_checks": ["Plane-wave PAW DFT in VASP 6.6.1, with the potentials In_d, Ga_d_GW, Zn, O and H, at 450 eV, in a periodic amorphous cell of about 72 metal atoms, made self-consistent at the one k-point (¼, ¼, ¼). Each run begins with a rough one in PBEsol, which in a charged cell gives a BRMIX warning, as it starts from neutral atoms. Every run is a single point at a structure that r²SCAN relaxed in our DFT code, in a cell that a learned potential had quenched. A defect's structure is a minimum from a search about one site. It needn't be the lowest there, nor its charge the stable one. The cell has one defect for about 100 O, and a uniform background cancels any charge. Its O are matched to the perfect film's by the least movement, which also names any vacant site, and a distance from the defect is from the nearest of that site and its H. r²SCAN and LAK are meta-GGAs, and HSE06 is a screened hybrid. A quadrupole coupling, as NMR sees it, is C_Q = eQV_zz/h, where V_zz is the largest principal value in size of the electric field gradient at the nucleus, with the atoms at rest and no spin. η is that tensor's asymmetry, from 0 to 1, and near 1 the sign of C_Q means little. Q is 2.85783 for ²H, −25.58 for ¹⁷O, 772 for ¹¹⁵In, 107 for ⁷¹Ga and 122 for ⁶⁷Zn, in mb (Pyykkö, Mol. Phys. 116, 1328, 2018), the last good to 8%. The cores are frozen, so their polarisation is left out. The atoms described are any H, any hydroxyl's O, the nearest metal to any H on metal and, where electrons are trapped, the nearby metal or pair of metals whose spheres gain most s electrons in r²SCAN. Beside an H, those must also match the metals that hold the electrons in our DFT code. If that leaves no O or no metal, the most changed one is added, which is that within 4 Å whose 1s level the defect moves most, up or down. In, Ga and Zn count as bonded to O within 2.65, 2.35 and 2.5 Å, and to H within 2.45, 2.2 and 2.25, and H to O within 1.3. Against PySCF's r²SCAN with all electrons in 11 small molecules, the gradients at In, Ga and Zn were on average 10 to 12% too small with the usual potentials, and 2 to 4% with semicore ones, which free the next s and p shells. With either they were about 4% too small at O, and 3% too large at H. In four cells of amorphous InGaZnO₄, semicore potentials raised In's by 10%, Ga's by 9% and Zn's by 4%. No value here is corrected for that. In five defects' cells with the usual potentials, a cutoff of 600 eV or four k-points moved an element's in r²SCAN by under 1% on average. No larger cell was tried, and no second code has repeated a film. Against seven measured couplings of Zn, Ga and O in crystalline oxides and hydroxides, r²SCAN's median miss was 20%, which misses our bar of 15%, LAK's 20% and HSE06's 18%. r²SCAN's were 20 to 26% too small at three Ga, 43% at the one Zn, and up to 17% too large at three O. With semicore potentials, which we tried afterwards, its median miss was 18%. We found none at In or H, or in a film."], "members": [{"r²SCAN": 0.069, "LAK": 0.071, "HSE06": 0.071}, {"r²SCAN": 0.081, "LAK": 0.084, "HSE06": 0.082}, {"note": "Its form leaves a lasting rearrangement of the film.", "r²SCAN": 0.055, "LAK": 0.057, "HSE06": 0.057}, {"note": "Its form lies over another that a wider search found at its site.", "r²SCAN": 0.072, "LAK": 0.075, "HSE06": 0.075}, {"r²SCAN": 0.04}, {"r²SCAN": 0.074, "LAK": 0.077, "HSE06": 0.076}, {"r²SCAN": 0.075, "LAK": 0.078, "HSE06": 0.078}, {"r²SCAN": 0.082, "LAK": 0.086, "HSE06": 0.083}, {"r²SCAN": 0.062, "LAK": 0.065, "HSE06": 0.066}]}, {"quantity": "the size of ²H's C_Q at a hydroxyl's H at charge +2, in MHz", "methods_and_checks": ["Plane-wave PAW DFT in VASP 6.6.1, with the potentials In_d, Ga_d_GW, Zn, O and H, at 450 eV, in a periodic amorphous cell of about 72 metal atoms, made self-consistent at the one k-point (¼, ¼, ¼). Each run begins with a rough one in PBEsol, which in a charged cell gives a BRMIX warning, as it starts from neutral atoms. Every run is a single point at a structure that r²SCAN relaxed in our DFT code, in a cell that a learned potential had quenched. A defect's structure is a minimum from a search about one site. It needn't be the lowest there, nor its charge the stable one. The cell has one defect for about 100 O, and a uniform background cancels any charge. Its O are matched to the perfect film's by the least movement, which also names any vacant site, and a distance from the defect is from the nearest of that site and its H. r²SCAN and LAK are meta-GGAs, and HSE06 is a screened hybrid. A quadrupole coupling, as NMR sees it, is C_Q = eQV_zz/h, where V_zz is the largest principal value in size of the electric field gradient at the nucleus, with the atoms at rest and no spin. η is that tensor's asymmetry, from 0 to 1, and near 1 the sign of C_Q means little. Q is 2.85783 for ²H, −25.58 for ¹⁷O, 772 for ¹¹⁵In, 107 for ⁷¹Ga and 122 for ⁶⁷Zn, in mb (Pyykkö, Mol. Phys. 116, 1328, 2018), the last good to 8%. The cores are frozen, so their polarisation is left out. The atoms described are any H, any hydroxyl's O, the nearest metal to any H on metal and, where electrons are trapped, the nearby metal or pair of metals whose spheres gain most s electrons in r²SCAN. Beside an H, those must also match the metals that hold the electrons in our DFT code. If that leaves no O or no metal, the most changed one is added, which is that within 4 Å whose 1s level the defect moves most, up or down. In, Ga and Zn count as bonded to O within 2.65, 2.35 and 2.5 Å, and to H within 2.45, 2.2 and 2.25, and H to O within 1.3. Against PySCF's r²SCAN with all electrons in 11 small molecules, the gradients at In, Ga and Zn were on average 10 to 12% too small with the usual potentials, and 2 to 4% with semicore ones, which free the next s and p shells. With either they were about 4% too small at O, and 3% too large at H. In four cells of amorphous InGaZnO₄, semicore potentials raised In's by 10%, Ga's by 9% and Zn's by 4%. No value here is corrected for that. In five defects' cells with the usual potentials, a cutoff of 600 eV or four k-points moved an element's in r²SCAN by under 1% on average. No larger cell was tried, and no second code has repeated a film. Against seven measured couplings of Zn, Ga and O in crystalline oxides and hydroxides, r²SCAN's median miss was 20%, which misses our bar of 15%, LAK's 20% and HSE06's 18%. r²SCAN's were 20 to 26% too small at three Ga, 43% at the one Zn, and up to 17% too large at three O. With semicore potentials, which we tried afterwards, its median miss was 18%. We found none at In or H, or in a film."], "members": [{"r²SCAN": 0.198, "LAK": 0.196, "HSE06": 0.199}, {"r²SCAN": 0.256, "LAK": 0.255, "HSE06": 0.257}, {"note": "Its form leaves a lasting rearrangement of the film.", "r²SCAN": 0.201, "LAK": 0.199, "HSE06": 0.202}, {"note": "Its form lies over another that a wider search found at its site.", "r²SCAN": 0.289, "LAK": 0.289, "HSE06": 0.291}, {"r²SCAN": 0.183, "LAK": 0.181, "HSE06": 0.183}, {"r²SCAN": 0.166, "LAK": 0.163, "HSE06": 0.166}, {"r²SCAN": 0.237, "LAK": 0.235, "HSE06": 0.238}, {"r²SCAN": 0.237, "LAK": 0.236, "HSE06": 0.238}]}, {"quantity": "the size of ¹⁷O's C_Q at a hydroxyl's O at charge +2, in MHz", "methods_and_checks": ["Plane-wave PAW DFT in VASP 6.6.1, with the potentials In_d, Ga_d_GW, Zn, O and H, at 450 eV, in a periodic amorphous cell of about 72 metal atoms, made self-consistent at the one k-point (¼, ¼, ¼). Each run begins with a rough one in PBEsol, which in a charged cell gives a BRMIX warning, as it starts from neutral atoms. Every run is a single point at a structure that r²SCAN relaxed in our DFT code, in a cell that a learned potential had quenched. A defect's structure is a minimum from a search about one site. It needn't be the lowest there, nor its charge the stable one. The cell has one defect for about 100 O, and a uniform background cancels any charge. Its O are matched to the perfect film's by the least movement, which also names any vacant site, and a distance from the defect is from the nearest of that site and its H. r²SCAN and LAK are meta-GGAs, and HSE06 is a screened hybrid. A quadrupole coupling, as NMR sees it, is C_Q = eQV_zz/h, where V_zz is the largest principal value in size of the electric field gradient at the nucleus, with the atoms at rest and no spin. η is that tensor's asymmetry, from 0 to 1, and near 1 the sign of C_Q means little. Q is 2.85783 for ²H, −25.58 for ¹⁷O, 772 for ¹¹⁵In, 107 for ⁷¹Ga and 122 for ⁶⁷Zn, in mb (Pyykkö, Mol. Phys. 116, 1328, 2018), the last good to 8%. The cores are frozen, so their polarisation is left out. The atoms described are any H, any hydroxyl's O, the nearest metal to any H on metal and, where electrons are trapped, the nearby metal or pair of metals whose spheres gain most s electrons in r²SCAN. Beside an H, those must also match the metals that hold the electrons in our DFT code. If that leaves no O or no metal, the most changed one is added, which is that within 4 Å whose 1s level the defect moves most, up or down. In, Ga and Zn count as bonded to O within 2.65, 2.35 and 2.5 Å, and to H within 2.45, 2.2 and 2.25, and H to O within 1.3. Against PySCF's r²SCAN with all electrons in 11 small molecules, the gradients at In, Ga and Zn were on average 10 to 12% too small with the usual potentials, and 2 to 4% with semicore ones, which free the next s and p shells. With either they were about 4% too small at O, and 3% too large at H. In four cells of amorphous InGaZnO₄, semicore potentials raised In's by 10%, Ga's by 9% and Zn's by 4%. No value here is corrected for that. In five defects' cells with the usual potentials, a cutoff of 600 eV or four k-points moved an element's in r²SCAN by under 1% on average. No larger cell was tried, and no second code has repeated a film. Against seven measured couplings of Zn, Ga and O in crystalline oxides and hydroxides, r²SCAN's median miss was 20%, which misses our bar of 15%, LAK's 20% and HSE06's 18%. r²SCAN's were 20 to 26% too small at three Ga, 43% at the one Zn, and up to 17% too large at three O. With semicore potentials, which we tried afterwards, its median miss was 18%. We found none at In or H, or in a film."], "members": [{"member": "cell 1, site 81, O 104 (Ga2)", "r²SCAN": 6.93, "LAK": 6.79, "HSE06": 7.05}, {"member": "cell 2, site 98, O 77 (Ga2)", "r²SCAN": 6.91, "LAK": 6.72, "HSE06": 7.05}, {"member": "cell 3, site 95, O 114 (Ga2)", "note": "Its form leaves a lasting rearrangement of the film.", "r²SCAN": 4.88, "LAK": 4.88, "HSE06": 4.93}, {"note": "Its form lies over another that a wider search found at its site.", "r²SCAN": 5.88, "LAK": 6.11, "HSE06": 5.89}, {"member": "cell 5, site 147, O 72 (Ga2)", "r²SCAN": 7.3, "LAK": 7.11, "HSE06": 7.43}, {"member": "cell 6, site 101, O 121 (Ga2)", "r²SCAN": 6.38, "LAK": 6.14, "HSE06": 6.55}, {"member": "cell 7, site 94, O 163 (In2Ga)", "r²SCAN": 5.2, "LAK": 5.24, "HSE06": 5.28}, {"member": "cell 8, site 99, O 120 (InGa)", "r²SCAN": 5.59, "LAK": 5.52, "HSE06": 5.73}]}, {"quantity": "the size of ¹⁷O's C_Q at the most changed O within 4 Å at charge 0, in MHz", "methods_and_checks": ["Plane-wave PAW DFT in VASP 6.6.1, with the potentials In_d, Ga_d_GW, Zn, O and H, at 450 eV, in a periodic amorphous cell of about 72 metal atoms, made self-consistent at the one k-point (¼, ¼, ¼). Each run begins with a rough one in PBEsol, which in a charged cell gives a BRMIX warning, as it starts from neutral atoms. Every run is a single point at a structure that r²SCAN relaxed in our DFT code, in a cell that a learned potential had quenched. A defect's structure is a minimum from a search about one site. It needn't be the lowest there, nor its charge the stable one. The cell has one defect for about 100 O, and a uniform background cancels any charge. Its O are matched to the perfect film's by the least movement, which also names any vacant site, and a distance from the defect is from the nearest of that site and its H. r²SCAN and LAK are meta-GGAs, and HSE06 is a screened hybrid. A quadrupole coupling, as NMR sees it, is C_Q = eQV_zz/h, where V_zz is the largest principal value in size of the electric field gradient at the nucleus, with the atoms at rest and no spin. η is that tensor's asymmetry, from 0 to 1, and near 1 the sign of C_Q means little. Q is 2.85783 for ²H, −25.58 for ¹⁷O, 772 for ¹¹⁵In, 107 for ⁷¹Ga and 122 for ⁶⁷Zn, in mb (Pyykkö, Mol. Phys. 116, 1328, 2018), the last good to 8%. The cores are frozen, so their polarisation is left out. The atoms described are any H, any hydroxyl's O, the nearest metal to any H on metal and, where electrons are trapped, the nearby metal or pair of metals whose spheres gain most s electrons in r²SCAN. Beside an H, those must also match the metals that hold the electrons in our DFT code. If that leaves no O or no metal, the most changed one is added, which is that within 4 Å whose 1s level the defect moves most, up or down. In, Ga and Zn count as bonded to O within 2.65, 2.35 and 2.5 Å, and to H within 2.45, 2.2 and 2.25, and H to O within 1.3. Against PySCF's r²SCAN with all electrons in 11 small molecules, the gradients at In, Ga and Zn were on average 10 to 12% too small with the usual potentials, and 2 to 4% with semicore ones, which free the next s and p shells. With either they were about 4% too small at O, and 3% too large at H. In four cells of amorphous InGaZnO₄, semicore potentials raised In's by 10%, Ga's by 9% and Zn's by 4%. No value here is corrected for that. In five defects' cells with the usual potentials, a cutoff of 600 eV or four k-points moved an element's in r²SCAN by under 1% on average. No larger cell was tried, and no second code has repeated a film. Against seven measured couplings of Zn, Ga and O in crystalline oxides and hydroxides, r²SCAN's median miss was 20%, which misses our bar of 15%, LAK's 20% and HSE06's 18%. r²SCAN's were 20 to 26% too small at three Ga, 43% at the one Zn, and up to 17% too large at three O. With semicore potentials, which we tried afterwards, its median miss was 18%. We found none at In or H, or in a film."], "members": [{"member": "cell 1, site 81, O 177 (In2Ga2)", "r²SCAN": 2.07, "LAK": 1.92, "HSE06": 2.28}, {"member": "cell 2, site 98, O 118 (InGa2)", "r²SCAN": 4.75, "LAK": 4.4, "HSE06": 4.99}, {"member": "cell 3, site 95, O 114 (Ga3)", "note": "Its form leaves a lasting rearrangement of the film.", "r²SCAN": 5.01, "LAK": 4.65, "HSE06": 5.21}, {"r²SCAN": 5.48, "LAK": 5.1, "HSE06": 5.68}, {"member": "cell 5, site 147, O 93 (InGa2)", "r²SCAN": 4.77, "LAK": 4.39, "HSE06": 5.02}, {"member": "cell 6, site 101, O 75 (Ga3)", "r²SCAN": 4.51, "LAK": 4.28, "HSE06": 4.59}, {"member": "cell 7, site 94, O 177 (InGa3)", "r²SCAN": 1.76, "LAK": 1.7, "HSE06": 1.81}, {"member": "cell 8, site 99, O 136 (InGa3)", "r²SCAN": 2.31, "LAK": 2.22, "HSE06": 2.34}], "agreement": {"margin": 0.02, "all methods": {"on_each_member's_sign": {"agree": 8, "disagree": 0}, "on_each_pair's_order": {"agree": 27, "disagree": 0, "too_close_to_tell": 1}}, "LAK against r²SCAN": {"on_each_member's_sign": {"agree": 8, "disagree": 0}, "on_each_pair's_order": {"agree": 27, "disagree": 0, "too_close_to_tell": 1}, "mean_difference": -0.25, "mean_absolute_difference_as_percent_of_the_mean_size": 6.5, "mean_absolute_difference_in_changes_between_members_as_percent_of_their_mean_size": 9.2}, "HSE06 against r²SCAN": {"on_each_member's_sign": {"agree": 8, "disagree": 0}, "on_each_pair's_order": {"agree": 27, "disagree": 0, "too_close_to_tell": 1}, "mean_difference": 0.157, "mean_absolute_difference_as_percent_of_the_mean_size": 4.1, "mean_absolute_difference_in_changes_between_members_as_percent_of_their_mean_size": 6.0}}}]}